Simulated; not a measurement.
{"formula": "Al2W3O12", "space_group": "Pbcn", "property": "the elastic constants, and the bulk, shear and Young's moduli", "method": {"name": "small strains, starting from the crystal as relaxed in revPBE+D3", "program": "our DFT code", "run_in": "revPBE+D3", "as_run": ["Our DFT code strained the relaxed crystal, in revPBE+D3."], "in_general": "The cell is strained slightly along each independent direction, its atoms are relaxed, and the elastic constants are read from the stresses, in the ground state's own method and magnetic order. The moduli are Hill's means for a dense polycrystal at 0 K. They say how a perfect crystal gives at first, and nothing of when it yields or breaks. Our DFT code, VASP or ABINIT gives the forces and stresses, and our own scripts fit the constants to them. Outside our DFT code they also relax the atoms, and they correct VASP's stress for its cutoff."}, "notes": ["Our DFT code strained the relaxed crystal, in revPBE+D3."], "caution": "Some of these results are doubtful; see the notes after them.", "structure": {"cell": {"a": 12.579, "b": 9.119, "c": 9.187}, "sites": [["Al", "8d", 0.1209, 0.2503, 0.0365], ["W", "4c", 0, 0.5237, 0.25], ["W", "8d", 0.1452, 0.0993, 0.3783], ["O", "8d", 0.0192, 0.1765, 0.4216], ["O", "8d", 0.0613, 0.3663, 0.8862], ["O", "8d", 0.0992, 0.4089, 0.1704], ["O", "8d", 0.1411, 0.0947, 0.9028], ["O", "8d", 0.1757, 0.1339, 0.1914], ["O", "8d", 0.2425, 0.1787, 0.495]], "relaxed_in": "revPBE+D3", "starting_structure": "a calculated one from the Materials Project"}, "values": {"bulk_modulus_in_GPa": null, "shear_modulus_in_GPa": null, "Young's_modulus_in_GPa": null}, "notes_on_the_results": {"notes": ["Stiffness: a strain of about 1% moves atoms by up to 0.35 Å, too far for the stresses to be taken as linear in it, so there are no reliable elastic constants. The crystal is very soft along that motion, or unstable. Atoms of the site O3 move furthest, one of them roughly along [10−1], under the strain ε₃ = −1%, ε₆ = +1.5% (x along a and y in the plane of a and b).", "A linear fit to the stresses all the same gives, in GPa, C₁₁ = 76.1, C₁₂ = 10.2, C₁₃ = 5.0, C₂₂ = 131, C₂₃ = 23.0, C₃₃ = 106, C₄₄ = 48.4, C₅₅ = 33.3, C₆₆ = 19.7 (atoms relaxed under strains of about 1%, x along a and y in the plane of a and b). Hill's mean of those gives a bulk modulus of 41.7 GPa and a shear modulus of 36.3 GPa. These numbers may be far off, and don't count as results."], "on_the_method": {"caveats": ["D3's coefficients change steeply with this crystal's size, which may have given it a false cell, energy, modulus or magnetic order."]}}, "run_times": {"this_calculation": ["Our DFT code, revPBE+D3 relaxation in a fixed cell for the elastic constants, 6 runs (68 atoms, 24 k-points): from 41 s (5 steps) to 3.1 min (9 steps) on 16 vCPUs, summing to 9.2 min."]}}